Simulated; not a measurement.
{"formula": "InS", "space_group": "Pnnm", "property": "point defect", "of": {"defect": "As on S's site"}, "method": {"name": "DD-RSH-CAM supercell at one k-point, with the atoms held where r²SCAN left them after a search in PBEsol, and corrected for its size", "program": "VASP 6.6.1, with our DFT code for the band gap and the permittivities, and pydefect 0.10.1 for the correction", "known_error": "Four deep acceptors' levels were 0.4 to 1.2 eV deeper than measured."}, "notes": ["Charges from +3 to −1 were calculated, in a supercell of 48 atoms whose images lie 10.2 Å apart. There, at one mean-value k-point, away from Γ, VASP relaxed 14 defect structures with PBEsol, and then, with r²SCAN, the best at each charge that the defect held. A relaxation stops, often at its first step in the second functional, once it is predicted to gain under 4 meV more in the first or 8 meV in the second, and that gain is counted. One that runs out of steps may have up to 50 meV left. The size correction (after Kumagai and Oba) uses a static permittivity of 12.7 to 15.5 by axis.", "VASP then ran DD-RSH-CAM on four of the defect's structures and on the perfect cell, with the atoms held. Those are the states that were stable in r²SCAN or might become so, and the hybrid hasn't tested any other charge. The valence-band top is the perfect cell's highest level, moved by r²SCAN's step from its k-point to the true top, and the gap of 2.4 eV is DD-RSH-CAM's by our DFT code. DD-RSH-CAM's share of exact exchange falls from 100% at short range to 13% at long range, which is the inverse of the crystal's electronic permittivity, and is half way between at 0.4 Å.", "Only the nearest neighbours are listed, so longer bonds may be left out.", "The remaining notes are on the crystal's structure and ground state.", "The gap in r²SCAN is typically 20 to 30% too narrow, by our tests."], "caution": "Some of these results are doubtful; see the notes after them.", "structure": {"cell": {"a": 4.703, "b": 10.658, "c": 3.964}, "sites": [["In", "4g", 0.124, 0.1194, 0], ["S", "4g", 0.0417, 0.6552, 0]], "relaxed_in": "r²SCAN", "starting_structure": "a measured one from the Crystallography Open Database"}, "values": {"host_band_gap_eV": 2.4, "stable_charges": null, "transition_levels": [{"charges": "+2/+1", "above_valence_band_eV": null, "below_conduction_band_eV": null}, {"charges": "+1/-1", "above_valence_band_eV": null, "below_conduction_band_eV": null}]}, "ground_state": {"method": "r²SCAN", "program": "our DFT code", "energy_above_hull_meV_per_atom": 0, "magnetic_order": "none"}, "notes_on_the_results": {"notes": ["As the Fermi level rises through the gap, the defect's charge seems to go from +2 to +1, then −1. (+2/+1) isn't settled, and came out 0.29 eV above the valence-band top and 2.12 eV below the conduction-band bottom. (+1/−1) isn't settled: at a charge of 0, the search for a trapped hole found only one that is spread over many atoms, whose depth this method can't give. Whatever that state's energy, the charges +1 and −1 cross 0.91 eV above the valence-band top and 1.50 eV below the conduction-band bottom, so the acceptor level is at least that deep. The charge of +1 may not be stable at all, since the state at a charge of 0 may lie lower.", "Counting from the valence-band top, the study from r²SCAN's energies, in HSE06's gap of 2.2 eV, has (+2/+1) at 0.20 eV; (+1/−1) unsettled at 0.75 eV. That puts (+2/+1) 2.00 eV below HSE06's conduction-band bottom. Not all of that study's levels are settled.", "At a charge of −1, it has 3 In at 2.56 to 2.60 Å, where S had 3 In at 2.53 to 2.56 Å, and lies 0.3 Å off the site. At a charge of +1, it has 1 S at 2.32 Å and 2 In at 2.64 Å, where S had 3 In at 2.53 to 2.56 Å, and lies 0.4 Å off the site, and one S atom has moved 0.8 Å towards the defect's site. At a charge of +2, with one unpaired electron and 43% of the atoms' spin on one As, it has 1 S at 2.29 Å and 2 In at 2.69 Å, where S had 3 In at 2.53 to 2.56 Å, and lies 0.8 Å off the site, and one In atom has moved 0.7 Å away from the defect's site.", "That near the valence-band top, and at so high a charge, (+2/+1) may not lie in the gap at all, given the error of the correction for the cell's size.", "Another form of this crystal is 5 meV per atom lower, so this one may be unstable to a distortion that this supercell can't hold.", "The remaining notes are on the crystal's structure and ground state.", "Its volume ends 7% larger than in the measured structure from which it began, which is beyond the usual error."]}, "run_times": {"this_property": ["Our DFT code, r²SCAN DFPT permittivity and Born charges with their ground state (8 atoms, 80 k-points, further k-points of its own for the field's response): 16 s on 16 vCPUs (AMD EPYC).", "Our DFT code, RPA@r²SCAN dielectric matrix at one q-point with its ground state (8 atoms, 4 k-points, 829 empty bands, 150 eV screening cutoff): 15 s on 16 vCPUs (AMD EPYC).", "Our DFT code, DD-RSH-CAM single point (8 atoms, 64 k-points): 24 s on 16 vCPUs (AMD EPYC).", "Our DFT code, DD-RSH-CAM's screened stand-in single point with band energies (8 atoms, 64 k-points, bands at 6 k-points): 65 s on 16 vCPUs (AMD EPYC).", "Our DFT code, r²SCAN single point (8 atoms, 48 k-points): 4 s on 4 vCPUs (AMD EPYC).", "Our DFT code, HSE06 single point with band energies (8 atoms, 64 k-points, bands at 6 k-points): 62 s on 16 vCPUs (AMD EPYC).", "Our DFT code, r²SCAN single point with band energies (8 atoms, 96 k-points, bands at 4 k-points): 6 s on 4 vCPUs (AMD EPYC).", "Our DFT code, r²SCAN DFPT Γ-point phonons, permittivity and Born charges with their ground state (8 atoms, 80 k-points, further k-points of its own for the field's response): 22 s on 16 vCPUs (AMD EPYC).", "pydefect, finite-size charge corrections, 20 runs: 2 to 3 s each on 4 vCPUs, summing to 45 s.", "Its runs, timed or not, include those on the perfect crystal, and the semilocal search for the defect's structures."]}}